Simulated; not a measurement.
{"material": "amorphous SiO₂/largely crystalline HfO₂ with an oxide layer of 75% V and 25% Ti", "family": "dipole layers between amorphous silica and largely crystalline hafnia", "design": {"dopant": "V", "codopant": "Ti", "share": 25}, "added_cations_1e14_per_cm2": {"Ti": 1.81, "V": 5.44}, "method": "Learned potentials made this structure. NEP89 quenched the two films, and PET-MAD relaxed them, and then, with every mass set to 25 u, melted the middle of the stack at 5000 K, held it at 3200 K for 4.5 ps, cooled it to 1400 K in 9 ps and then to 100 K, and relaxed it. r²SCAN at 500 eV (PAW, Γ point, dipole correction) then relaxed it for up to 12 steps, towards 0.12 eV/Å. Atoms tagged 0 stayed where the potentials put them, and those tagged 2 moved as one body. The undoped stacks' and crystalline oxides' values were calculated beforehand in the DFT code, with the same PAW files. A threshold shift is the vacuum step of a blank, which is the same stack with a layer of HfO₂, less this stack's.", "check_against_measurements": "This method missed its check: for six elements, differences between mean shifts were 0.32 V off, where 0.25 was allowed and predicting no change gives 0.44. That supports a large change's direction, and not its size. The other quantities are unchecked. Measured with Ti alone, in other stacks: about +0.25 V for 1 nm of its oxide (Maeng et al., Applied Physics Letters 96, 082905, 2010). No measured shift was compared for V.", "limits": "There is no silicon channel, gate metal or fixed charge, and the layer was put at the interface by hand. The potentials have no explicit long-range electrostatics. PET-MAD's energies favour large dipoles more than r²SCAN's do, so it probably exaggerates differences between layers. The slab's free faces can set its gap. The melt's height is fixed by an assumed volume for each oxide, which the added thickness mostly repeats.", "note": "This is one small glass. Its step scatters from glass to glass by 0.6 to 1.2 V, depending on the layer, so only the mean of many is a prediction. A state's shares are as the DFT code divides it among the atoms, and another division would give other shares.", "zero_of_the_shifts": "The blank only adds HfO₂ to HfO₂, which should shift nothing, yet its vacuum step lies 0.26 ± 0.05 V from that of the stack with no layer, for an unknown cause. So the zero of these shifts is unsure by about that much, and those from the blank were mostly more negative than the measured ones. This layer's mean shift is negative from the blank and positive from the stack with no layer, so the calculation doesn't show which way it moves a threshold.", "threshold_shift_of_all_cells_V": {"mean": -0.222, "standard_error": 0.061, "cells": 125, "mean_from_the_stack_with_no_layer": 0.061}, "r2SCAN": {"vacuum_step_hafnia_less_silica_eV": -1.904, "slab_gap_eV": 1.749, "highest_filled_state_shares": {"O": 0.96, "Si": 0.0, "Hf": 0.02, "V": 0.02, "Ti": 0.01}, "lowest_empty_state_shares": {"O": 0.24, "Si": 0.0, "Hf": 0.03, "V": 0.73, "Ti": 0.0}, "threshold_shift_V": -0.482, "largest_force_left_eV_per_angstrom": 0.762, "dopants": {"Ti": {"effective_coordination_number": 4.08, "oxygen_bond_angstrom": 1.871, "share_of_its_oxygens_on_Si": 0.22, "share_of_its_oxygens_on_Hf": 0.44}, "V": {"effective_coordination_number": 4.12, "oxygen_bond_angstrom": 1.739, "share_of_its_oxygens_on_Si": 0.09, "share_of_its_oxygens_on_Hf": 0.45}}, "Si_O_Si_bridges": 46, "oxygens_on_one_Si": 4, "O_O_bonds": 0}, "structure_from_the_learned_potentials": {"cell_angstrom": [10.5, 10.5, 30.0], "elements": "O Si Si Si O O O Si O O O Si Si O Si O Si Si Si O Si O O Si O O O Si Si O O O O O Si O O Si O O Si O O O O Si O O Si O O O O Si O Si O O O Si Si O O Si O O O O O O O O Hf O O Hf O O O O Hf O O Hf Hf O Hf O O O Hf O Hf O O O O O Hf O Hf O O O Hf O O Hf O O Hf Hf O O Hf O O O O Hf Hf O O O O Hf O Hf O O Hf O O O Hf O O O Hf O Hf O O Hf O O O V O V V O V O O O O Ti Ti O V O O O V O O O O O O", "tags": "111000111110010001101110010110011100010110000011001010110000011100100001212122111212211222111112212121112212111121222211221111222212112222221121111111111111111111111111111", "positions_angstrom": [[5.075, 3.298, 12.245], [6.193, 4.448, 12.718], [6.67, 7.016, 9.249], [1.159, 3.825, 6.11], [6.919, 7.622, 6.126], [6.469, 1.469, 6.347], [9.785, 4.384, 10.082], [1.177, 2.769, 13.121], [10.079, 10.448, 12.805], [8.062, 1.053, 11.356], [4.156, 9.863, 11.365], [8.874, 3.632, 6.436], [10.361, 4.846, 8.611], [1.739, 1.293, 13.498], [3.841, 4.795, 5.914], [1.033, 4.197, 7.697], [7.846, 0.888, 7.025], [7.279, 1.419, 9.962], [4.243, 0.328, 10.079], [4.77, 3.497, 5.515], [8.138, 4.377, 10.343], [10.387, 0.849, 10.386], [2.965, 10.498, 16.562], [8.081, 8.376, 7.01], [1.217, 0.791, 8.347], [5.766, 8.456, 12.92], [1.856, 8.238, 7.528], [2.818, 9.006, 11.702], [0.752, 10.303, 9.564], [8.982, 2.022, 6.729], [10.392, 9.069, 8.98], [7.594, 4.39, 11.871], [5.862, 7.579, 10.506], [4.427, 0.054, 14.671], [2.26, 1.358, 7.244], [3.602, 4.779, 7.513], [3.718, 9.927, 8.737], [9.639, 1.117, 11.779], [2.317, 4.683, 5.322], [7.543, 2.998, 9.745], [3.704, 3.077, 11.344], [7.567, 8.204, 8.569], [1.594, 2.268, 6.095], [10.159, 4.002, 5.484], [4.715, 6.122, 5.592], [6.066, 3.047, 6.398], [5.432, 5.858, 12.478], [5.736, 0.934, 10.0], [0.318, 7.854, 8.003], [0.245, 6.421, 8.777], [1.795, 9.489, 10.518], [8.157, 9.908, 6.468], [2.356, 3.458, 12.197], [4.162, 3.597, 8.456], [8.185, 8.734, 14.089], [5.13, 7.347, 11.932], [7.372, 3.883, 5.874], [3.384, 2.216, 8.056], [7.768, 0.681, 8.61], [3.17, 9.232, 7.361], [5.41, 7.195, 6.602], [3.961, 4.001, 10.002], [7.539, 5.73, 9.674], [0.973, 10.362, 13.652], [5.585, 6.609, 8.117], [2.811, 0.039, 6.468], [3.395, 1.614, 10.672], [9.612, 7.793, 6.882], [8.996, 4.578, 7.758], [4.389, 8.449, 6.67], [5.712, 3.369, 7.97], [3.493, 7.517, 11.774], [4.197, 10.46, 24.25], [4.643, 0.299, 19.344], [5.669, 10.462, 22.865], [3.038, 10.418, 20.525], [2.904, 8.718, 24.622], [8.189, 6.96, 22.67], [1.615, 3.459, 19.182], [6.679, 3.102, 19.147], [2.465, 6.74, 17.191], [8.192, 3.461, 22.672], [9.494, 5.188, 20.843], [4.197, 3.461, 24.252], [6.781, 5.214, 23.156], [4.57, 8.817, 17.676], [0.361, 5.175, 19.319], [5.664, 6.962, 22.862], [0.098, 1.711, 24.673], [0.097, 8.712, 24.675], [8.51, 10.401, 20.574], [1.773, 8.742, 20.944], [0.427, 1.752, 19.24], [9.513, 8.641, 20.858], [0.948, 5.236, 17.18], [2.943, 10.462, 22.664], [5.345, 8.71, 24.678], [4.275, 8.596, 20.566], [9.449, 3.461, 24.253], [4.627, 2.183, 20.745], [1.53, 5.216, 23.151], [7.026, 8.767, 21.015], [6.515, 4.89, 17.15], [0.603, 10.09, 15.182], [1.534, 1.713, 23.149], [0.413, 6.964, 22.86], [2.43, 3.022, 16.549], [6.784, 1.711, 23.158], [7.073, 1.637, 21.089], [3.576, 5.311, 16.21], [5.786, 8.956, 19.286], [8.284, 6.951, 20.503], [5.669, 3.462, 22.865], [7.003, 5.154, 20.776], [1.533, 8.714, 23.148], [0.418, 10.463, 22.859], [0.095, 5.213, 24.675], [5.342, 5.212, 24.678], [9.68, 6.939, 19.006], [3.108, 3.555, 20.501], [9.447, 6.962, 24.252], [8.195, 10.455, 22.672], [1.776, 5.206, 21.008], [5.978, 8.748, 15.608], [1.922, 1.679, 20.97], [0.414, 8.628, 19.325], [2.941, 3.464, 22.668], [9.452, 10.459, 24.252], [8.155, 5.214, 24.626], [8.158, 1.714, 24.627], [5.71, 5.242, 18.982], [2.901, 5.217, 24.622], [4.045, 6.491, 18.578], [9.536, 1.726, 20.748], [6.782, 8.712, 23.156], [2.937, 6.971, 22.666], [0.416, 3.464, 22.86], [2.905, 1.714, 24.621], [4.194, 6.963, 24.251], [5.345, 1.711, 24.678], [3.197, 6.846, 20.525], [7.023, 0.116, 19.179], [8.155, 8.711, 24.628], [8.36, 3.488, 20.508], [6.907, 0.656, 14.268], [9.11, 3.866, 16.09], [4.229, 3.724, 18.452], [5.92, 1.639, 19.736], [10.234, 2.529, 12.358], [7.597, 4.814, 15.741], [5.539, 1.231, 15.239], [3.243, 7.94, 15.658], [3.884, 3.71, 16.664], [9.628, 3.519, 18.92], [4.838, 2.874, 15.434], [6.704, 4.285, 14.254], [9.804, 10.349, 18.973], [0.401, 3.546, 16.27], [1.276, 10.375, 16.837], [8.101, 6.275, 15.494], [4.253, 9.22, 16.06], [1.697, 6.865, 19.152], [1.745, 0.045, 18.992], [4.357, 5.175, 20.695], [6.732, 9.312, 14.129], [6.719, 7.105, 19.09], [1.152, 8.526, 17.362], [0.416, 1.732, 17.158], [1.998, 9.242, 13.07], [0.858, 3.578, 14.506], [5.827, 0.828, 16.769]]}, "structure_after_r2SCAN": {"cell_angstrom": [10.5, 10.5, 30.0], "elements": "O Si Si Si O O O Si O O O Si Si O Si O Si Si Si O Si O O Si O O O Si Si O O O O O Si O O Si O O Si O O O O Si O O Si O O O O Si O Si O O O Si Si O O Si O O O O O O O O Hf O O Hf O O O O Hf O O Hf Hf O Hf O O O Hf O Hf O O O O O Hf O Hf O O O Hf O O Hf O O Hf Hf O O Hf O O O O Hf Hf O O O O Hf O Hf O O Hf O O O Hf O O O Hf O Hf O O Hf O O O V O V V O V O O O O Ti Ti O V O O O V O O O O O O", "tags": "111000111110010001101110010110011100010110000011001010110000011100100001212122111212211222111112212121112212111121222211221111222212112222221121111111111111111111111111111", "positions_angstrom": [[5.008, 3.18, 12.189], [6.116, 4.321, 12.66], [6.681, 7.009, 9.25], [1.159, 3.825, 6.11], [6.919, 7.622, 6.126], [6.469, 1.469, 6.347], [9.778, 4.379, 10.086], [1.079, 2.567, 13.104], [9.966, 10.244, 12.648], [7.971, 0.982, 11.334], [4.173, 9.812, 11.364], [8.874, 3.632, 6.436], [10.361, 4.846, 8.611], [1.563, 1.065, 13.517], [3.841, 4.795, 5.914], [1.033, 4.197, 7.697], [7.846, 0.888, 7.025], [7.234, 1.41, 9.937], [4.224, 0.295, 10.075], [4.77, 3.497, 5.515], [8.13, 4.359, 10.339], [10.329, 0.835, 10.328], [2.586, 9.779, 16.447], [8.081, 8.376, 7.01], [1.217, 0.791, 8.347], [5.652, 8.248, 13.084], [1.856, 8.238, 7.528], [2.825, 8.936, 11.621], [0.742, 10.307, 9.54], [8.982, 2.022, 6.729], [10.392, 9.069, 8.98], [7.542, 4.329, 11.858], [5.929, 7.57, 10.557], [4.338, -0.467, 14.897], [2.26, 1.358, 7.244], [3.602, 4.779, 7.513], [3.718, 9.927, 8.737], [9.547, 0.999, 11.71], [2.317, 4.683, 5.322], [7.542, 2.98, 9.734], [3.624, 2.987, 11.324], [7.567, 8.204, 8.569], [1.594, 2.268, 6.095], [10.159, 4.002, 5.484], [4.715, 6.122, 5.592], [6.066, 3.047, 6.398], [5.362, 5.734, 12.409], [5.685, 0.96, 9.965], [0.318, 7.854, 8.003], [0.245, 6.421, 8.777], [1.81, 9.508, 10.478], [8.157, 9.908, 6.468], [2.281, 3.275, 12.232], [4.162, 3.597, 8.456], [7.919, 8.124, 14.578], [5.11, 7.245, 11.914], [7.372, 3.883, 5.874], [3.384, 2.216, 8.056], [7.768, 0.681, 8.61], [3.17, 9.232, 7.361], [5.41, 7.195, 6.602], [3.881, 3.95, 10.008], [7.534, 5.712, 9.673], [0.834, 10.107, 13.522], [5.585, 6.609, 8.117], [2.811, 0.039, 6.468], [3.318, 1.534, 10.653], [9.612, 7.793, 6.882], [8.996, 4.578, 7.758], [4.389, 8.449, 6.67], [5.712, 3.369, 7.97], [3.497, 7.446, 11.653], [3.752, 9.547, 24.035], [4.273, -0.801, 19.026], [5.225, 9.548, 22.65], [2.689, 9.576, 20.315], [2.46, 7.805, 24.407], [7.745, 6.046, 22.456], [1.261, 2.577, 18.987], [6.249, 2.276, 19.082], [2.306, 6.15, 17.075], [7.748, 2.547, 22.457], [9.079, 4.304, 20.648], [3.753, 2.548, 24.038], [6.337, 4.3, 22.942], [3.695, 7.754, 17.548], [0.008, 4.315, 19.152], [5.22, 6.049, 22.648], [-0.346, 0.797, 24.458], [-0.347, 7.799, 24.461], [8.051, 9.506, 20.347], [1.367, 7.9, 20.756], [0.024, 0.897, 19.105], [9.095, 7.776, 20.658], [0.62, 4.434, 17.08], [2.499, 9.549, 22.45], [4.9, 7.796, 24.463], [3.88, 7.682, 20.413], [9.005, 2.547, 24.038], [4.065, 1.072, 20.302], [1.086, 4.302, 22.936], [6.568, 7.847, 20.775], [6.22, 4.014, 17.047], [0.354, 9.585, 14.961], [1.09, 0.8, 22.935], [-0.031, 6.051, 22.645], [2.183, 2.239, 16.301], [6.34, 0.798, 22.943], [6.53, 0.584, 20.791], [3.24, 4.651, 16.072], [5.338, 7.889, 19.046], [7.934, 6.061, 20.318], [5.225, 2.549, 22.651], [6.6, 4.294, 20.675], [1.089, 7.8, 22.934], [-0.026, 9.549, 22.644], [-0.349, 4.299, 24.461], [4.898, 4.299, 24.464], [9.371, 6.068, 18.853], [2.728, 2.616, 20.316], [9.002, 6.048, 24.038], [7.751, 9.542, 22.458], [1.357, 4.34, 20.799], [5.589, 8.135, 15.934], [1.442, 0.789, 20.803], [0.042, 7.78, 19.148], [2.497, 2.55, 22.454], [9.007, 9.546, 24.037], [7.711, 4.3, 24.412], [7.714, 0.8, 24.413], [5.392, 4.308, 18.895], [2.457, 4.304, 24.407], [3.813, 5.63, 18.529], [9.056, 0.835, 20.565], [6.338, 7.798, 22.941], [2.493, 6.058, 22.452], [-0.028, 2.55, 22.646], [2.461, 0.801, 24.406], [3.75, 6.05, 24.036], [4.901, 0.798, 24.464], [2.826, 5.925, 20.374], [6.626, -0.924, 18.86], [7.711, 7.798, 24.414], [7.941, 2.592, 20.324], [6.826, 0.089, 14.873], [8.837, 3.152, 15.934], [3.835, 2.981, 18.225], [5.506, 0.597, 19.272], [10.138, 2.379, 12.344], [7.402, 4.231, 15.769], [5.36, 0.69, 15.601], [2.83, 7.312, 15.278], [3.576, 3.032, 16.482], [9.262, 2.652, 18.772], [4.72, 2.271, 15.294], [6.539, 4.086, 14.205], [9.43, 9.502, 18.794], [0.152, 2.905, 16.157], [0.823, 9.636, 16.685], [7.963, 5.675, 15.93], [3.728, 8.512, 15.976], [1.398, 6.064, 18.938], [1.393, -0.788, 18.807], [3.953, 4.22, 20.579], [6.502, 8.781, 14.55], [6.439, 6.15, 18.867], [0.745, 7.775, 17.158], [0.104, 0.922, 17.034], [1.962, 9.079, 12.976], [0.714, 3.348, 14.477], [5.373, 0.628, 17.274]]}, "run_times": ["melt and quench of 2 cells with the learned potential PET-MAD, 64 runs (171 atoms): 2,806 to 5,474 s each on 4 vCPUs (AMD EPYC, Intel Xeon).", "r²SCAN relaxation, 127 runs (171 atoms): 115 to 875 s each on 16 vCPUs (AMD EPYC, Intel Xeon).", "HSE06 single point, 4 runs (171 atoms): 516 to 1,240 s each on 16 vCPUs (AMD EPYC, Intel Xeon)."]}